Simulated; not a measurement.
{"title": "Infrared bands before and after a step. SiH₂* → SiH* + H*, bridging neighbouring atoms of two dimers in one row (Ge and Ge) on Si(001)-2×1, with its top layer of Ge", "sort": "decomposition of an adsorbed fragment", "process": "epitaxy on Si from the vapour, or its doping, pretreatment or contamination", "equation": "SiH₂* → SiH* + H*", "surface": "Si(001)-2×1, with its top layer of Ge: rows of dimers, eight to a cell. It is clean but for the reacting site. The site is neighbouring atoms of two dimers in one row (Ge and Ge), which the group bridges. In the equation, * marks a group on the surface.", "series": [{"series": "decomposition of an adsorbed fragment, as the site changes (reaction: SiH₂* → SiH* + H*; crystal: Si; face: (001)-2×1; cover of the other sites: none; top layers: with its top layer of Ge)", "what_changes": "the site", "here": "bridging neighbouring atoms of two dimers in one row (Ge and Ge)"}, {"series": "decomposition of an adsorbed fragment, as the top layers change (reaction: SiH₂* → SiH* + H*; crystal: Si; face: (001)-2×1; cover of the other sites: none; site: neighbouring atoms of two dimers in one row, bridged)", "what_changes": "the top layers", "here": "with its top layer of Ge, bridging neighbouring atoms of two dimers in one row (Ge and Ge)"}, {"series": "decomposition of an adsorbed fragment, as the reaction changes (crystal: Si; face: (001)-2×1; cover of the other sites: none; top layers: with its top layer of Ge; bridging neighbouring atoms of two dimers in one row (Ge and Ge))", "what_changes": "the reaction", "here": "SiH₂* → SiH* + H*"}], "method": {"structures": "The slab has 7 atomic layers, and was built at the bulk's r²SCAN+rVV10 lattice constants. Its lowest two layers are held, as is the underside's ending of H. The top's reconstruction and cover were chosen, and weren't tested against others. A learned potential (or in a few steps a rule) proposed the step's product, and r²SCAN+rVV10 in our DFT code relaxed it and the surface before the step. Lower forms may exist. The periodic cell is 15.37 by 15.37 Å at 90°, with about 10 Å of vacuum along z. For this record each method relaxed all but the 64 held atoms again, in that same cell, by our quasi-Newton optimiser on VASP's forces, to 0.015 eV/Å unless a doubt says otherwise.", "dft": "Plane-wave PAW DFT in VASP 6.6.1, with a cutoff of 520 eV, the single k-point (0.25, 0.25), Gaussian smearing of 0.02 eV, a dipole correction, and no spin unless a note says so. A value is r²SCAN+rVV10's unless it names another method.", "vibrations": "Each method's force constants are from central differences of its forces, at ±0.03 Å, or ±0.015 Å for an H on C, N, O, F or another H. Only the atoms whose positions are listed move: the added and the reacting groups, some other groups whose bond to H the step stretches, shortens or turns, and some of the atoms that hold them. The others are held in place, and atoms that a translation of the slab relates share their constants.", "bands": "A band gathers nearby modes with one assignment, and gives their summed intensity and their mean wavenumber, weighted by the intensities of r²SCAN+rVV10's modes. Another method's modes, and those with every moving H replaced by D, are matched by overlap, and left out where that is poor. Modes under 300 cm⁻¹ aren't given, nor the slab's own, nor most that are dark because like groups move out of phase. A band's coupling is the kinetic energy that the held neighbours would have as free masses, as a share of its own. It's stated from 4%, where the band is less sure, and the band is left out from 8%, or from 30% for a ligand's own motion. Some that are given still lie among the slab's own phonons, and would mix with them.", "assignments": "Our code makes the assignments, by each bond's share of the potential energy and the bends' kinetic energies. Shares are rough for bends, and for bonds in a ring or a bridge, so a name with a share under half is unsure too. “On” lists a group's bonded neighbours, and a dash says nothing of a bond's order. Symmetric and antisymmetric compare a bridge's bonds to like atoms, and otherwise the like bonds of the atom that is named first. A force constant is the Cartesian one between the bond's two atoms, along the bond, and not a valence one.", "intensities": "An intensity is the usual double-harmonic one, per mole of cells, for only the named directions of the field. The normal one is from the slope of the whole cell's dipole, so it includes the slab's screening, and is that for a field in the vacuum. That slope is found from the forces in fields of ±0.1 V/Å. The in-plane one sums both directions, from PBEsol's Born charges by perturbation theory, with no dipole correction. These are rough on so few k-points, and what their sum misses zero by is taken off the slab's own heavy atoms. No in-plane one is given for a structure with spin, a gap under 0.5 eV or Born charges that failed our checks, where a band that looks weak may be strong for a field along the surface.", "anharmonicity": "“With anharmonicity” is an estimate for stretches of H, which takes each bond as a Morse oscillator whose exponent is from DFT's forces at ±0.06 Å, with one exponent for all of a carbon's H. It's rough for hydrogen-bonded groups."}, "known_errors": ["Against 31 measured bands of groups on semiconductors, r²SCAN+rVV10's wavenumbers (with anharmonicity for stretches of H, and otherwise harmonic) are a median 0.6% off, or 12 cm⁻¹, with 12 too high. 30 are within 6%, and the worst is 7% off. Of 23 differences of 20 cm⁻¹ or more between like bands, 23 have the right sign, and their median error is 30%. That passed our marks, which were a median of 2.5%, nine in ten within 6%, four signs in five, and differences to 50%.", "Intensities weren't checked on surfaces. In 21 measured bands of 8 small gases, r²SCAN+rVV10's are a median 18% off, and lie between 0.7 and 1.6 times the measured ones, which are themselves unsure by 10 to 20%.", "On 10 structures, letting one more shell of atoms move moved the bands above 1200 cm⁻¹ by a median of under 0.1% (at most 0.9%), and moved or split the lower ones by a median 0.7% (at most 7.4%). The former's intensities of over 10 km/mol changed by a median of under 1% (at most 87%).", "On 10 structures, a cutoff of 800 eV with finer grids (or on a metal a finer k-mesh and semicore shells) moved the bands above 1200 cm⁻¹ by a median 0.4% (at most 0.9%), and moved or split the lower ones by a median 0.2% (at most 2.1%). The former's intensities of over 10 km/mol changed by a median 3% (at most 25%).", "Wavenumbers are unscaled, and are for this one structure at rest, with its periodic images moving in phase. Overtones, Fermi resonances, line widths, temperature, other conformers and sites, and coupling to groups that are held are all left out."], "before_the_step": {"moving_atoms": "Ge₂SiH₂", "modes_given": "7 of 15", "bands": [{"assignment": "antisymmetric Si–H stretch of SiH₂ on two Ge", "at": "Si145", "modes": 1, "harmonic_per_cm": {"r²SCAN+rVV10": 2180, "rev-vdW-DF2": 2097, "PBEsol": 2095}, "with_anharmonicity_per_cm": 2100, "harmonic_with_D_per_cm": 1576, "normal_intensity_km_per_mol": {"r²SCAN+rVV10": 36, "rev-vdW-DF2": 40, "PBEsol": 40}, "bond_Å": {"r²SCAN+rVV10": 1.491, "rev-vdW-DF2": 1.504, "PBEsol": 1.508}, "force_constant_eV_per_Å2": 16.3}, {"assignment": "symmetric Si–H stretch of SiH₂ on two Ge", "at": "Si145", "modes": 1, "harmonic_per_cm": {"r²SCAN+rVV10": 2154, "rev-vdW-DF2": 2066, "PBEsol": 2063}, "with_anharmonicity_per_cm": 2073, "harmonic_with_D_per_cm": 1541, "normal_intensity_km_per_mol": {"r²SCAN+rVV10": 30, "rev-vdW-DF2": 27, "PBEsol": 20}, "bond_Å": {"r²SCAN+rVV10": 1.491, "rev-vdW-DF2": 1.505, "PBEsol": 1.509}, "force_constant_eV_per_Å2": 16.2}, {"assignment": "scissor of SiH₂ on two Ge", "at": "Si145", "modes": 1, "harmonic_per_cm": {"r²SCAN+rVV10": 908, "rev-vdW-DF2": 875, "PBEsol": 856}, "harmonic_with_D_per_cm": 657, "normal_intensity_km_per_mol": {"r²SCAN+rVV10": 47, "rev-vdW-DF2": 43, "PBEsol": 39}}, {"assignment": "wag of SiH₂ on two Ge", "at": "Si145", "modes": 1, "harmonic_per_cm": {"r²SCAN+rVV10": 640, "rev-vdW-DF2": 598, "PBEsol": 592}, "harmonic_with_D_per_cm": 478, "normal_intensity_km_per_mol": {"r²SCAN+rVV10": 0.0, "rev-vdW-DF2": 0.2, "PBEsol": 0.2}}, {"assignment": "twist of SiH₂ on two Ge", "at": "Si145", "modes": 1, "harmonic_per_cm": {"r²SCAN+rVV10": 577, "rev-vdW-DF2": 536, "PBEsol": 534}, "harmonic_with_D_per_cm": 411, "normal_intensity_km_per_mol": {"r²SCAN+rVV10": 0.0, "rev-vdW-DF2": 0.0, "PBEsol": 0.0}}, {"assignment": "rock of SiH₂ on two Ge", "at": "Si145", "modes": 1, "harmonic_per_cm": {"r²SCAN+rVV10": 409, "rev-vdW-DF2": 372, "PBEsol": 371}, "harmonic_with_D_per_cm": 319, "normal_intensity_km_per_mol": {"r²SCAN+rVV10": 0.8, "rev-vdW-DF2": 0.7, "PBEsol": 0.7}}, {"assignment": "symmetric Ge–Si stretch of SiH₂ on two Ge", "at": "Si145", "coupling_percent": 6, "modes": 1, "harmonic_per_cm": {"r²SCAN+rVV10": 316, "rev-vdW-DF2": 298, "PBEsol": 307}, "harmonic_with_D_per_cm": 307, "normal_intensity_km_per_mol": {"r²SCAN+rVV10": 0.2, "rev-vdW-DF2": 0.1, "PBEsol": 0.1}, "bond_Å": {"r²SCAN+rVV10": 2.445, "rev-vdW-DF2": 2.468, "PBEsol": 2.448}, "force_constant_eV_per_Å2": 6.1}], "agreement": "rev-vdW-DF2's wavenumbers lie a mean 5.7% below r²SCAN+rVV10's, and it agrees on the order of 4 of 4 pairs of bands 20 to 200 cm⁻¹ apart. PBEsol's wavenumbers lie a mean 5.8% below r²SCAN+rVV10's, and it agrees on the order of 4 of 4 pairs of bands 20 to 200 cm⁻¹ apart.", "positions_Å": "Ge11 8.37 7.90 13.79; Ge15 8.28 11.37 13.78; Si145 7.53 9.62 15.31; H146 6.04 9.58 15.22; H147 7.92 9.62 16.74"}, "after_the_step": {"moving_atoms": "Ge₃Si₂H₂", "modes_given": "6 of 21", "bands": [{"assignment": "Si–H stretch of SiH on two Ge and Si", "at": "Si145", "modes": 1, "harmonic_per_cm": {"r²SCAN+rVV10": 2067, "rev-vdW-DF2": 1968, "PBEsol": 1950}, "with_anharmonicity_per_cm": 1979, "harmonic_with_D_per_cm": 1487, "normal_intensity_km_per_mol": {"r²SCAN+rVV10": 2.1, "rev-vdW-DF2": 1.2, "PBEsol": 1.6}, "in_plane_intensity_km_per_mol": {"PBEsol": 340}, "bond_Å": {"r²SCAN+rVV10": 1.507, "rev-vdW-DF2": 1.524, "PBEsol": 1.53}, "force_constant_eV_per_Å2": 15.1}, {"assignment": "Ge–H stretch of GeH on Ge and two Si", "at": "Ge12", "modes": 1, "harmonic_per_cm": {"r²SCAN+rVV10": 2061, "rev-vdW-DF2": 1966, "PBEsol": 1994}, "with_anharmonicity_per_cm": 1980, "harmonic_with_D_per_cm": 1467, "normal_intensity_km_per_mol": {"r²SCAN+rVV10": 16, "rev-vdW-DF2": 17, "PBEsol": 14}, "in_plane_intensity_km_per_mol": {"PBEsol": 12}, "bond_Å": {"r²SCAN+rVV10": 1.541, "rev-vdW-DF2": 1.557, "PBEsol": 1.55}, "force_constant_eV_per_Å2": 15.0}, {"assignment": "bend of SiH on two Ge and Si", "at": "Si145", "modes": 1, "harmonic_per_cm": {"r²SCAN+rVV10": 611, "rev-vdW-DF2": 579, "PBEsol": 577}, "harmonic_with_D_per_cm": 456, "normal_intensity_km_per_mol": {"r²SCAN+rVV10": 0.0, "rev-vdW-DF2": 0.0, "PBEsol": 0.0}, "in_plane_intensity_km_per_mol": {"PBEsol": 450}}, {"assignment": "bend of GeH on Ge and two Si", "at": "Ge12", "modes": 2, "harmonic_per_cm": {"r²SCAN+rVV10": 569, "rev-vdW-DF2": 541, "PBEsol": 538}, "range_per_cm": [554, 575], "harmonic_with_D_per_cm": 407, "normal_intensity_km_per_mol": {"r²SCAN+rVV10": 0.0, "rev-vdW-DF2": 0.0, "PBEsol": 0.0}, "in_plane_intensity_km_per_mol": {"PBEsol": 590}}, {"assignment": "antisymmetric Ge–Si stretch of SiH on two Ge and Si", "at": "Si145", "share_percent": 69, "mixed_with": "motion of the slab's own bonds (26%)", "modes": 1, "harmonic_per_cm": {"r²SCAN+rVV10": 345, "rev-vdW-DF2": 324, "PBEsol": 332}, "harmonic_with_D_per_cm": 335, "normal_intensity_km_per_mol": {"r²SCAN+rVV10": 0.0, "rev-vdW-DF2": 0.0, "PBEsol": 0.0}, "in_plane_intensity_km_per_mol": {"PBEsol": 98}, "bond_Å": {"r²SCAN+rVV10": 2.396, "rev-vdW-DF2": 2.422, "PBEsol": 2.407}, "force_constant_eV_per_Å2": 6.6}], "agreement": "rev-vdW-DF2's wavenumbers lie a mean 5.1% below r²SCAN+rVV10's, and it agrees on the order of 1 of 1 pair of bands 20 to 200 cm⁻¹ apart. PBEsol's wavenumbers lie a mean 4.7% below r²SCAN+rVV10's, and it agrees on the order of 1 of 1 pair of bands 20 to 200 cm⁻¹ apart.", "positions_Å": "Ge11 8.51 7.73 13.73; Ge12 11.00 7.72 13.70; Ge15 8.60 11.50 13.66; Si27 7.79 9.59 12.27; Si145 7.51 9.64 14.76; H146 6.01 9.57 14.59; H147 11.43 7.72 15.18"}, "difference_spectrum": {"about": "r²SCAN+rVV10's harmonic spectrum of the moving groups alone, after the step less before, for a field along the normal, with Gaussian lines 20 cm⁻¹ wide at half height. These are its largest peaks above 970 cm⁻¹ that come from the bands given, each as the km/mol of one line of the same height. A band that only shifts makes a loss beside a gain, though one of the two can be too low or too weak to be listed. Gases aren't included. Nor are any groups that were held, whose intensities can change by as much or more, as an adsorbate screens or turns them.", "peaks": [{"per_cm": 2179, "loss": 36, "mostly": "antisymmetric Si–H stretch of SiH₂ on two Ge"}, {"per_cm": 2154, "loss": 30, "mostly": "symmetric Si–H stretch of SiH₂ on two Ge"}, {"per_cm": 2061, "gain": 18, "mostly": "Ge–H stretch of GeH on Ge and two Si"}]}, "notes": ["The runs before the step had spin. They started from the moments of our DFT code's search for the lowest electronic state, and r²SCAN+rVV10's held the total moment at 0 μB. No other state was tried in VASP.", "Each run's warm-up is at the atoms' fixed density, where VASP warns that the stress and forces aren't correct. Those forces aren't used."], "run_times": ["r²SCAN+rVV10 relaxation in VASP, after a rough warm-up in PBEsol, 2 runs (147 atoms): 2,251 to 2,396 s each on 32 vCPUs (AMD EPYC).", "r²SCAN+rVV10 force constants and dipole derivatives by finite differences in VASP, after a rough warm-up in PBEsol, 5 runs (147 atoms): 8,403 to 21,221 s each on 32 vCPUs (AMD EPYC, Intel Xeon).", "r²SCAN+rVV10 forces in two fields along the normal in VASP, after a rough warm-up in PBEsol, 2 runs (147 atoms): 1,483 to 5,600 s each on 32 vCPUs (AMD EPYC).", "rev-vdW-DF2 relaxation in VASP, after a rough warm-up in PBEsol (147 atoms): 6,460 s on 32 vCPUs (AMD EPYC).", "rev-vdW-DF2 force constants and dipole derivatives by finite differences in VASP, after a rough warm-up in PBEsol, 2 runs (147 atoms): 3,045 to 14,491 s each on 32 vCPUs (AMD EPYC).", "rev-vdW-DF2 forces in two fields along the normal in VASP, after a rough warm-up in PBEsol (147 atoms): 6,783 s on 32 vCPUs (Intel Xeon).", "PBEsol relaxation in VASP, after a rough warm-up in PBEsol (147 atoms): 4,587 s on 32 vCPUs (AMD EPYC).", "PBEsol force constants and dipole derivatives by finite differences in VASP, after a rough warm-up in PBEsol, 2 runs (147 atoms): 3,727 to 10,047 s each on 32 vCPUs (AMD EPYC).", "PBEsol forces in two fields along the normal in VASP, after a rough warm-up in PBEsol (147 atoms): 1,875 s on 32 vCPUs (AMD EPYC).", "rev-vdW-DF2 relaxation in VASP, after a rough warm-up in PBEsol (147 atoms): 2,510 s on 16 vCPUs (AMD EPYC).", "rev-vdW-DF2 force constants and dipole derivatives by finite differences in VASP, after a rough warm-up in PBEsol (147 atoms): 20,608 s on 16 vCPUs (Intel Xeon).", "rev-vdW-DF2 forces in two fields along the normal in VASP, after a rough warm-up in PBEsol (147 atoms): 1,392 s on 16 vCPUs (AMD EPYC).", "PBEsol relaxation in VASP, after a rough warm-up in PBEsol (147 atoms): 1,808 s on 16 vCPUs (AMD EPYC).", "PBEsol force constants and dipole derivatives by finite differences in VASP, after a rough warm-up in PBEsol (147 atoms): 13,910 s on 16 vCPUs (AMD EPYC).", "PBEsol Born charges by perturbation theory in VASP, after a rough warm-up in PBEsol (147 atoms): 4,745 s on 16 vCPUs (AMD EPYC).", "PBEsol forces in two fields along the normal in VASP, after a rough warm-up in PBEsol (147 atoms): 1,091 s on 16 vCPUs (AMD EPYC)."]}